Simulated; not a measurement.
{"formula": "GeBr3Cl", "space_group": "Pmn2_1", "property": "band gap", "method": {"name": "HSE06, without phonons or spin–orbit coupling, but for the values that name the coupling", "program": "dft", "known_error": "In our tests on crystals of molecules or rare-gas atoms, HSE06's gap was 2 to 4.6 eV narrower than our G₀W₀'s and 3.8 narrower than one measured band gap, though 0.3 above one edge of absorption."}, "notes": ["HSE06's band edges were sought on its k-mesh, at points where the ground state's bands lie at or near their edges, and where its own levels pointed to a narrower gap. So a place that symmetry doesn't fix is usually taken from those bands, and is only rough.", "Coordinates of k are in the reciprocal axes of the conventional cell."], "caution": "The crystal's structure or ground state is in some doubt; see the notes after the results.", "values": {"band_gap_eV": 4.37, "gap_type": "indirect", "valence_top_at": "near k = (0.03, 0, 0.37)", "conduction_bottom_at": "Γ", "least_direct_gap_eV": 4.42, "least_direct_gap_at": "near k = (0.03, 0, 0.37)", "band_gap_with_spin_orbit_eV": 4.33}, "structure": {"cell": {"a": 7.908, "b": 6.499, "c": 6.387}, "sites": [["Ge", "2a", 0, 0.1663, 0], ["Br", "2a", 0, 0.1868, 0.3557], ["Br", "4b", 0.2342, 0.3266, 0.8719], ["Cl", "2a", 0, 0.8543, 0.8986]], "relaxed_in": "r²SCAN+rVV10", "starting_structure": "a calculated one from the Alexandria database"}, "ground_state": {"method": "r²SCAN+rVV10", "program": "dft", "energy_above_hull_meV_per_atom": 11, "band_gap_eV": 3.51, "magnetic_order": "none"}, "notes_on_the_results": {"notes": ["The gap with spin–orbit coupling is HSE06's, less the 0.04 eV that the coupling takes from the gap in r²SCAN on this structure.", "The remaining notes are on the crystal's structure and ground state.", "The crystal's relaxation moved far from the starting structure."]}, "run_times": {"this_property": ["HSE06 single point with band energies (10 atoms, 3×3×3 k-mesh, bands at 11 k-points): 30 s on 16 vCPUs (Intel Xeon).", "r²SCAN single point, 2 runs (10 atoms): 12 s (36 k-points) and 29 s (120 k-points) on 4 vCPUs (Intel Xeon).", "r²SCAN single point with band energies, 3 runs (10 atoms, 36 k-points): from 18 s (bands at 15 k-points) to 33 s (bands at 56 k-points) on 4 vCPUs (Intel Xeon), summing to 79 s.", "r²SCAN+SOC single point with band energies (10 atoms, 36 k-points, with a search for the band edges over many further k-points): 53 s on 16 vCPUs (Intel Xeon).", "Together these used 30 vCPU-minutes.", "Of these, the runs added for a study of the band edges with spin–orbit coupling (methods run: r²SCAN, r²SCAN+SOC) used 22 vCPU-minutes.", "A calculation may also rest on runs that weren't added for it."]}}